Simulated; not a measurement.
{"formula": "Y2CuSi", "space_group": "P2_1/m", "property": "orbital make-up of the electronic states", "method": {"name": "r²SCAN, with Löwdin's projections of the states", "program": "our DFT code", "known_error": "In our tests on 61 crystals, our DFT code and VASP agreed within 0.05 eV on a centre and 1 point on a share nine times in ten, but another choice of orbitals often changes a share by 10 to 60% of itself, and typically moves a centre by 0.1 eV, or by 0.3 for an early metal's d and 0.7 for a metal's p."}, "notes": ["Our DFT code projects the states on free atoms' orbitals, made orthogonal by Löwdin's method, and our own script averages over energy, so counts and shares are approximate.", "A shell's centre is the mean energy of the middle 80% of its filled states, over all its element's atoms, and its marks are the means around their 10% and 90% points. Its count includes its share of the bonds, so a formally empty shell has one too.", "Energies are from the Fermi level, and states are counted down to −12 eV, or −17 for Y 4d and Si 3p. A shell may have gaps between its marks, so its centre is a mean and needn't be a level. Weight in a distant band can pull a mark far out, and the centre too.", "Densities of states are of both spins, and are converged to about 5%, except beside narrow peaks and in dips. Those at the Fermi level are averaged over about 0.1 eV, so beside a steep edge they take in its tail.", "The rest of the states lies in shells that aren't named, such as most elements' outer s, or in no orbital, as between the atoms. Most metals' empty p shells aren't projected on, so their neighbours' counts and shares take in part of that weight.", "The d shell of Y is wide enough to take in part of the neighbours' states, so its weight in the filled states and at the Fermi level can be too high.", "The remaining notes are on the crystal's structure and ground state.", "r²SCAN can give a metal moments that are too large, or that the real one lacks, and can choose the wrong order."], "structure": {"cell": {"a": 5.871, "b": 4.09, "c": 7.79, "beta": 109.54}, "sites": [["Y", "2e", 0.2041, 0.25, 0.4143], ["Y", "2e", 0.2172, 0.25, 0.9396], ["Cu", "2e", 0.6133, 0.25, 0.7754], ["Si", "2e", 0.6448, 0.25, 0.2894]], "relaxed_in": "r²SCAN", "starting_structure": "a calculated one from the Alexandria database"}, "values": {"filled_shells": {"Y 4d": {"electrons_per_atom": 2.1, "centre_eV": -1.89, "lower_mark_eV": -5.4, "upper_mark_eV": -0.3}, "Cu 3d": {"electrons_per_atom": 9.7, "centre_eV": -3.39, "lower_mark_eV": -3.8, "upper_mark_eV": -2.6}, "Si 3p": {"electrons_per_atom": 3.4, "centre_eV": -2.37, "lower_mark_eV": -4.5, "upper_mark_eV": -0.8}}, "states_at_the_fermi_level_per_eV_per_atom": 0.51, "mean_states_per_eV_per_atom_in_ranges_from_the_fermi_level": {"−1.5 to 0 eV": 0.7, "−0.3 to 0 eV": 0.45, "0 to 0.3 eV": 0.71, "0 to 1.5 eV": 0.7}, "shares_at_the_fermi_level_percent": {"Y 4d": 75, "Si 3p": 7, "Cu 3d": 3, "the rest": 14}, "states_at_the_fermi_level_per_eV_per_atom_of_its_element": {"Y 4d": 0.76, "Cu 3d": 0.068, "Si 3p": 0.15}}, "ground_state": {"method": "r²SCAN", "program": "our DFT code", "energy_above_hull_meV_per_atom": 17, "magnetic_order": "ferromagnetic", "kind_of_order_is_decided_in_this_method": false}, "notes_on_the_results": {"notes": ["Within 1.5 eV of the Fermi level the density of states, per eV and atom and averaged over about 0.1 eV, is highest (1.02) at −1.25 eV. It stays above half of that from −1.83 to −0.23 eV, which reaches beyond those 1.5 eV. Within 1.5 eV of the Fermi level it is lowest (0.43) at −0.10 eV."]}, "run_times": {"this_property": ["Our DFT code, r²SCAN single point with density of states (8 atoms, 315 k-points, 1,728-point k-mesh for the density of states, spin-polarised): 49 s on 16 vCPUs (AMD EPYC)."]}}